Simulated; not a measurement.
{"formula": "Ba2ZrO4", "space_group": "Pbam", "property": "refractive index and optical absorption", "method": {"name": "r²SCAN by independent particles, moved to HSE06's gap, without excitons, local fields, phonons or spin–orbit coupling", "program": "dft", "known_error": "In our tests on 54 crystals with direct gaps over 1.2 eV, it missed the refractive index measured below the gap by 3% on average, while Abbe numbers were about a quarter too high, and absorption near the edge was often only half the measured."}, "notes": ["The remaining notes are on the crystal's structure and ground state.", "The gap in r²SCAN is typically 20 to 30% too narrow, by our tests."], "values": {"refractive_index_at_long_wavelengths": 1.99, "electronic_permittivity": 3.95, "refractive_index_at_589_nm": 2.03, "refractive_index_at_589_nm_by_polarisation": {"along a": 2.01, "along b": 2.01, "along c": 2.06}, "birefringence_at_long_wavelengths": 0.045, "birefringence_at_589_nm": 0.05, "abbe_number": 36, "onset_of_direct_absorption_at_1_per_μm_eV": 4.93, "onset_above_band_gap_eV": 0.47, "onset_of_direct_absorption_at_10_per_μm_eV": 5.66, "direct_absorption_at_589_nm_per_μm": 0, "efficiency_of_an_ideal_solar_cell_0.5_μm_thick_by_direct_absorption_percent": 0.0}, "structure": {"cell": {"a": 6.436, "b": 10.703, "c": 3.453}, "sites": [["Ba", "4g", 0.0628, 0.3228, 0], ["Zr", "2b", 0, 0, 0.5], ["O", "4g", 0.1985, 0.0474, 0], ["O", "4h", 0.1279, 0.8227, 0.5]], "relaxed_in": "r²SCAN", "starting_structure": "a guess, made by putting other elements into a known structure and scaling its cell"}, "ground_state": {"method": "r²SCAN", "program": "dft", "energy_above_hull_meV_per_atom": 120, "magnetic_order": "none"}, "notes_on_the_results": {"notes": ["Every transition is moved up by 0.97 eV, which makes the least direct gap 4.56 eV, as in HSE06. The band gap in HSE06 is 4.46 eV, and without phonons nothing is absorbed between the two.", "The transition across r²SCAN's least direct gap, at Γ, is weak: its Kane energy 2|p|²/m is 0.12 eV, as a mean over polarisations (0.00 along a, 0.36 along b and 0.00 along c). The first transition at that point whose mean Kane energy is 1 eV or more lies 1.22 eV higher.", "Direct absorption that is under 1 per μm, but can still matter in a thick piece, begins at the least direct gap of 4.56 eV.", "Some polarisation reaches 1 per μm at 4.87 eV, and at 5.27 eV all of them do, a spread of 0.39 eV. By axis, it is first reached at 5.27 eV along a, 5.23 eV along b and 4.87 eV along c.", "Up to 12 eV, the mean ε₂, smoothed, has peaks of 5.6 at 7.3 eV and 4.9 at 10.0 eV.", "The onsets share the error of HSE06's gap. In our tests on crystals other than halides to which it gave 4 to 6 eV, HSE06 missed 14 measured band gaps by 0.4 eV on average, nearly always too narrow, and 28 edges of absorption by as much, either way.", "The remaining notes are on the crystal's structure and ground state.", "The crystal lies 120 meV per atom above another structure of this formula, a measured one (COD 1534861) in space group I4/mmm."]}, "run_times": {"this_property": ["HSE06 single point with band energies (14 atoms, 30 k-points, bands at 7 k-points): 17 s on 16 vCPUs (AMD EPYC).", "r²SCAN single point with independent-particle optics, 2 runs (14 atoms, 72 k-points): 16 s (1 k-point for the optics, 57 empty bands) and 7.7 min (79 empty bands) on 4 vCPUs (AMD EPYC).", "Together these used 36 vCPU-minutes."]}}